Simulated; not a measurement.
{"formula": "LiPd2Ge", "space_group": "Fm-3m", "property": "optical response and colour of a metal", "method": {"name": "r²SCAN", "program": "dft", "known_error": "In our tests on 21 metals, its reflectance near 633 nm missed the measured one by 4 percentage points in the median, but by 19 to 28 in copper, TiN and AuAl₂, and in an earlier test by 38 in VN."}, "notes": ["The spectrum is that of independent particles, without local fields or spin–orbit coupling. The free electrons' damping isn't calculated, but taken as 0.1 eV. The transitions between bands are smeared by 0.1 eV, and their lifetimes, which would smooth peaks and dips, are left out.", "A reflectance is a flat surface's at normal incidence, and the colour is that of its mirror reflection in daylight. They and ε are means over polarisations. The film is free-standing and has that mean ε, and the sunlight is AM1.5G. The sphere is far smaller than the wavelength, and a value for a range is a mean over photon energy.", "The lowest plasmon is taken as the first energy at which ε₁ rises through zero with an ε₂ under 2, or under 5 if that zero is sharp. The strongest peak of energy loss can lie far higher. Over 8 eV ε₁ often grazes zero, so the plasmon can be many eV wide, and another zero could have counted. Its energy hasn't been tested against measurement."], "values": {"unscreened_plasma_energy_of_free_electrons_eV": 7.23, "lowest_plasmon_eV": 14.68, "interband_onset_eV": null, "reflectance_percent": {"450 nm": 33, "550 nm": 49, "633 nm": 66, "650 nm": 70}, "permittivity_at_633_nm": {"ε1": -6.6, "ε2": 5.3}, "interband_ε2": {"0.5 eV": 55, "0.75 eV": 18, "1 eV": 7.2, "1.25 eV": 4.1, "1.5 eV": 3.5, "2 eV": 4.7, "3 eV": 6.6, "5 eV": 7.6}, "plasmonic_quality_−ε1/ε2_at_633_nm": 1.3, "colour_CIELAB": {"L*": 76, "a*": 8, "b*": 20, "C*": 22}, "sunlight_absorbed_by_an_opaque_piece_percent": 29, "daylight_through_a_10_nm_film_percent": 56, "absorption_of_a_small_sphere_in_water_um2_per_um3": {"400 to 700 nm": 35, "700 to 1350 nm": 3.2}, "mean_interband_ε2_from_800_to_2500_nm": 13}, "structure": {"cell": {"a": 6.025}, "sites": [["Li", "4a", 0, 0, 0], ["Pd", "8c", 0.25, 0.25, 0.25], ["Ge", "4b", 0.5, 0.5, 0.5]], "relaxed_in": "r²SCAN", "starting_structure": "a calculated one from the Materials Project"}, "ground_state": {"method": "r²SCAN", "program": "dft", "energy_above_hull_meV_per_atom": 0, "magnetic_order": "none"}, "notes_on_the_results": {"notes": ["The mean ε₁ first rises through zero at 2.63 eV, but with an ε₂ of 5.9 that is too damped to count as a plasmon. The lowest zero that is sharp, or has little loss, is the plasmon at 14.68 eV.", "Up to 8 eV, the mean ε₂ of the transitions between bands has local peaks of 8.3 at 4.6 eV and 5.4 at 6.7 eV. It is already over 1 at 0.3 eV, the lowest energy that is looked at, so no onset is given. A clear window, in which it stays under 1 just above the plasmon, is looked for only where the plasmon lies under 5 eV.", "Between 0.5 and 5 eV, a small sphere of it in water absorbs with its most prominent peak at 2.28 eV, where its cross-section for each volume is 45 μm² per μm³ and ε is −3.0 + 5.3i. By 5 eV that cross-section has risen further, to 58. The sphere's plasmon needs ε₁ near −3.5 and a small ε₂."]}, "run_times": {"this_property": ["r²SCAN single point with independent-particle optics (4 atoms, 10×10×10 k-mesh, 28 empty bands): 47 s on 4 vCPUs (AMD EPYC)."]}}